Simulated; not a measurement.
{"formula": "ZnVF6", "space_group": "P-1", "property": "magnetic ground state among collinear orders", "method": {"name": "r²SCAN+U (U = 1 eV on V)", "program": "dft", "known_error": "On oxides and halides with a U in our tests, it told rightly whether a magnet has a net moment or is an antiferromagnet in 158 of 184, missed measured ordered moments by 0.3 μB on average, and gave an order to 10 of 11 that really have none. Its competing phases and elements may have used one too. Put on one zero, their energies agreed within 0.13 meV per atom in nine of ten, but about one magnetic run in fifty ended in another state."}, "notes": ["The moments are spins alone, and a site's is that within a sphere whose radius is about 0.4 of its atom's shortest bond.", "In our tests on five chlorides and bromides, the gap in r²SCAN with a U was up to 1.5 eV too narrow. We have tested no fluoride, whose gap may be several eV too narrow.", "A U can give moments to a compound with one d electron that really has none, as it does the metal SrVO₃, and VO₂, whose ions really pair.", "With a U, an order of the d orbitals can distort a crystal far more than it really does."], "caution": "Some of these results are doubtful; see the notes after them.", "structure": {"cell": {"a": 5.01, "b": 5.016, "c": 5.332, "alpha": 62.79, "beta": 62.13, "gamma": 60.52}, "sites": [["Zn", "1a", 0, 0, 0], ["V", "1h", 0.5, 0.5, 0.5], ["F", "2i", 0.1365, 0.7385, 0.7426], ["F", "2i", 0.268, 0.6219, 0.2577], ["F", "2i", 0.3834, 0.1448, 0.7347]], "relaxed_in": "r²SCAN+U (U = 1 eV on V)", "starting_structure": "a calculated one from the Materials Project"}, "values": {"magnetic_order": "ferromagnetic", "kind_of_order_is_decided_in_this_method": false, "net_moment_μB_per_formula_unit": 1.0, "magnetisation_T": 0.12, "site_moments_μB": {"V": 0.79}, "list_of_orders": [{"order": "parallel spins", "energy_meV_per_magnetic_atom": 0}, {"order": "spins opposed in half of the V–V pairs at 5.01 Å, half at 5.34 Å and all at 5.40 Å", "energy_meV_per_magnetic_atom": 0.1}, {"order": "spins opposed in half of the V–V pairs at 5.01 Å, half at 5.34 Å and none at 5.40 Å", "energy_meV_per_magnetic_atom": 0.2}, {"order": "spins opposed in half of the V–V pairs at 5.01 Å, none at 5.34 Å and all at 5.40 Å", "energy_meV_per_magnetic_atom": 0.2}, {"order": "spins opposed in all of the V–V pairs at 5.01 Å, half at 5.34 Å and none at 5.40 Å", "energy_meV_per_magnetic_atom": 0.6}]}, "ground_state": {"method": "r²SCAN+U", "program": "dft", "energy_above_hull_meV_per_atom": 0}, "notes_on_the_results": {"notes": ["By their coarse meshes of k-points, the list's energies can be several meV off.", "The lowest orders that were compared lie within 1 meV per magnetic atom of each other, so in this method the crystal would order only below about 10 K, if at all, unless other pairs of spins couple more strongly.", "The crystal's relaxation began in space group R-3 with 8 atoms in the primitive cell, and didn't keep that symmetry.", "The magnetic order is undecided, since the lowest states are too close to rank with confidence. One of them has opposed spins and no net moment, and the values are for another.", "This is the lowest state found from nine collinear starts. The list's distances and energies, per V, are from rougher runs with fewer k-points, on the structure relaxed from parallel spins. With the full k-points, and relaxed only where that promised a gain, the best other state lies 0.1 meV per V higher. The gap depends on the order: in r²SCAN+U and on the same k-points, another state, with opposed spins and no net moment, has a gap that is 0.06 eV wider. The list leaves out further states, from +0.4 up.", "The electrons with a U may settle in several states, and this is the lowest that a search found in this cell. The orbitals with a U have less symmetry than the starting structure, and the atoms were free to follow. A run that starts from free atoms' orbitals, with high parallel spins, ends instead in a metal. That lies 40 meV per atom above the lowest state that a search of the orbitals finds, with both on a starting guess that a learned potential had relaxed and DFT hadn't."]}}